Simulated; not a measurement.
{"formula": "K3Na2LiTeO6", "space_group": "Cc", "property": "Seebeck coefficient against doping and temperature", "of": {"carriers": "holes"}, "method": {"name": "Boltzmann equation at a constant relaxation time, on HSE06's bands with spin–orbit coupling, as our own script fitted them to its levels and r²SCAN's", "program": "The DFT code and BoltzTraP2 26.3.1", "known_error": "In our only tests with gaps over 1 eV in r²SCAN, on three oxides and TiCoSb, whose gaps reach 2.2 eV, it fell short of all 14 measured coefficients, typically by a third."}, "notes": ["BoltzTraP2 interpolated the bands from 120 k-points that symmetry leaves distinct, and misses further points near the edges by about 1 meV.", "Each mass is that of one parabolic band with as many holes and the same conductivity or Seebeck coefficient.", "The values without an axis are for grains of all orientations side by side. In so low a symmetry the axes are the conductivity's principal ones, which are found anew at each doping and temperature.", "While one sign of carrier conducts, the coefficient depends on how the relaxation time changes with energy, and not on its length. The second set of values has scattering in proportion to the density of states, which in doped crystals missed measurements by more, nearly always falling short, and sometimes had the wrong sign.", "Doping only moves the Fermi level in the static crystal's bands, which is crude at 10²¹ per cm³. Phonon drag and polarons are left out, and whether the crystal can be so doped or so heated isn't calculated.", "The remaining notes are on the crystal's structure and ground state.", "The gap in r²SCAN is typically 20 to 30% too narrow, by our tests."], "caution": "Some of these results are doubtful; see the notes after them.", "structure": {"cell": {"a": 9.238, "b": 11.909, "c": 6.761, "beta": 93.7}, "sites": [["K", "4a", 0, 0.0167, 0], ["K", "4a", 0.1476, 0.4598, 0.5343], ["K", "4a", 0.3294, 0.0485, 0.3464], ["Na", "4a", 0.0476, 0.2709, 0.8826], ["Na", "4a", 0.2443, 0.2854, 0.1854], ["Li", "4a", 0.1368, 0.2196, 0.5323], ["Te", "4a", 0.3892, 0.2426, 0.781], ["O", "4a", 0.0025, 0.3799, 0.1805], ["O", "4a", 0.0637, 0.1627, 0.2823], ["O", "4a", 0.2136, 0.1473, 0.7699], ["O", "4a", 0.2771, 0.3673, 0.878], ["O", "4a", 0.3323, 0.2874, 0.507], ["O", "4a", 0.4469, 0.1996, 0.0552]], "relaxed_in": "r²SCAN", "starting_structure": "a measured one from the Crystallography Open Database"}, "values": {"net_doping_per_cm3": [1e+18, 1e+19, 1e+20, 1e+21], "seebeck_coefficient_microvolt_per_K": {"300 K": [739, 541, 343, 154], "600 K": [811, 613, 414, 218], "900 K": [844, 646, 448, 249]}, "seebeck_coefficient_with_scattering_by_density_of_states_microvolt_per_K": {"300 K": [679, 481, 284, 96], "600 K": [773, 575, 377, 184], "900 K": [830, 631, 433, 239]}, "seebeck_coefficient_by_axis_microvolt_per_K": {"best conducting": {"300 K": [737, 539, 341, 149], "600 K": [804, 605, 407, 209], "900 K": [837, 639, 441, 242]}, "second": {"300 K": [729, 531, 334, 147], "600 K": [821, 623, 425, 231], "900 K": [860, 661, 463, 266]}, "third": {"300 K": [794, 596, 400, 214], "600 K": [830, 632, 433, 231], "900 K": [840, 642, 443, 241]}}, "conductivity_over_relaxation_time_1e18_per_ohm_m_s": {"300 K": [0.0032, 0.032, 0.31, 2.6], "600 K": [0.0017, 0.017, 0.17, 1.5], "900 K": [0.0011, 0.011, 0.11, 1.1]}, "conductivity_over_relaxation_time_by_axis_1e18_per_ohm_m_s": {"best conducting": {"300 K": [0.0063, 0.062, 0.61, 5.1], "600 K": [0.0031, 0.031, 0.31, 2.8], "900 K": [0.0021, 0.021, 0.21, 1.9]}, "second": {"300 K": [0.0026, 0.026, 0.26, 2.0], "600 K": [0.0014, 0.014, 0.14, 1.2], "900 K": [0.001, 0.01, 0.1, 0.95]}, "third": {"300 K": [0.00067, 0.0067, 0.066, 0.65], "600 K": [0.00048, 0.0048, 0.048, 0.46], "900 K": [0.00034, 0.0034, 0.034, 0.32]}}, "fermi_level_below_the_valence_band_top_eV": {"300 K": [-0.17, -0.11, -0.05, 0.02], "600 K": [-0.4, -0.28, -0.16, -0.04], "900 K": [-0.65, -0.47, -0.29, -0.11]}, "conductivity_mass_in_electron_masses": {"300 K": [8.8, 8.9, 9.0, 11], "600 K": [17, 17, 17, 19], "900 K": [25, 25, 25, 26]}, "seebeck_mass_in_electron_masses": {"300 K": [6.7, 6.7, 6.7, 6.3], "600 K": [5.8, 5.8, 5.8, 5.6], "900 K": [5.0, 5.0, 5.0, 4.8]}, "highest_power_factor_over_relaxation_time_1e10_W_per_m_K2_s": {"300 K": 6.4, "600 K": 7.1, "900 K": 6.6}, "doping_at_that_power_factor_per_cm3": {"300 K": 7e+20, "600 K": 1e+21, "900 K": 1e+21}, "seebeck_coefficient_at_that_power_factor_microvolt_per_K": {"300 K": 184, "600 K": 218, "900 K": 249}, "gap_of_these_bands_eV": 4.16}, "ground_state": {"method": "r²SCAN", "program": "dft", "energy_above_hull_meV_per_atom": 0, "magnetic_order": "none"}, "notes_on_the_results": {"notes": ["The holes are so heavy that they may hop rather than move in bands, which the calculation assumes.", "The bands are r²SCAN's, corrected by a fit to HSE06's own levels at 36 k-points. Near the edges the fit misses a point that is left out of it by about 1 meV, on average.", "The bands have a gap of 4.16 eV, against a gap of 3.11 eV in r²SCAN with spin–orbit coupling.", "Within 0.3 eV of their top, the valence bands have maxima at the zone-boundary point k = (0, 1, 0) (one valley), at the zone-boundary point k = (0, 1, 0) (one valley, 0.06 eV lower), at the zone-boundary point k = (0.5, 0.5, −0.5) (one valley, 0.12 eV lower) and at the zone-boundary point k = (0, 1, 0.5) (one valley, 0.18 eV lower). Here k is in the reciprocal axes of the conventional cell. Valleys with a barrier of under 15 meV between them count as one.", "The highest power factor is sought among the dopings of 10¹⁷ to 10²¹ per cm³ that give the coefficient the carriers' own sign, and leave the Fermi level within 0.5 eV of the gap. At 600 and 900 K it is still rising at one of those limits."]}, "run_times": {"this_property": ["r²SCAN+SOC single point with band energies, 5 runs (26 atoms, 24 k-points): from 29 s (bands at 6 k-points) to 2.1 min (bands at 77 k-points) on 16 vCPUs (Intel Xeon), summing to 6.1 min.", "Gaussian-process model of a hybrid's correction to the bands, 3 runs: 1 to 2 s each on 4 vCPUs (AMD EPYC), summing to 4 s.", "HSE06+SOC single point with band energies, 4 runs (26 atoms, 12 k-points, light settings): from 3.8 min (bands at 6 k-points) to 5.7 min (bands at 9 k-points) on 32 vCPUs (Intel Xeon), summing to 18 min.", "BoltzTraP2, band interpolation and Boltzmann transport (26 atoms, 36 bands, 120 irreducible k-points): 10 s on 4 vCPUs (AMD EPYC).", "BoltzTraP2, band interpolation and search for valleys (26 atoms, 36 bands, 120 irreducible k-points): 3 s on 4 vCPUs (AMD EPYC).", "Together these used 11 vCPU-hours."]}}